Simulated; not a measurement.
{"formula": "U2ClF6", "space_group": "C2/m", "property": "magnetic ground state among collinear orders", "method": {"name": "r²SCAN+U (U = 1 eV on uranium)", "program": "dft", "known_error": "On oxides and halides of Ce and uranium we have tested it on only two measured magnets, which are too few to give its error."}, "notes": ["The moments are spins alone, and a site's is that within a sphere whose radius is about 0.4 of its atom's shortest bond.", "The values with spin–orbit coupling rest on a further run, with no atom moved and the spins started along c. All the others leave it out. A small change in an actinide's spin doesn't show that the coupling matters little.", "The moments on uranium are the spins alone, without the orbital moment, which opposes the spin and is usually as large or larger. The real moments on uranium, and their order, may be quite different, or they may vanish.", "In our tests on UO₂, CeO₂ and CeF₃, the gap in r²SCAN+U was about 1 to 3 eV too narrow (against the measured gaps in Chen and Kaltsoyannis, J. Phys. Chem. C 126, 11426, 2022; Lukens et al., Chemical Science, 2023; and Itoh et al., Journal of Luminescence, 2009)."], "caution": "Some of these results are doubtful; see the notes after them.", "values": {"magnetic_order": "ferromagnetic", "kind_of_order_is_decided_in_this_method": false, "net_moment_μB_per_formula_unit": 5.0, "magnetisation_T": 0.4, "site_moments_μB": {"U": 2.12, "Cl": -0.03}, "with_spin_orbit": {"sizes_of_spin_moments_μB": {"U": 2.02}, "net_spin_moment_μB_per_formula_unit": 4.78}, "without_it_on_the_same_k_points": {"sizes_of_spin_moments_μB": {"U": 2.12}, "net_spin_moment_μB_per_formula_unit": 5.0}, "list_of_orders": [{"order": "parallel spins", "energy_meV_per_magnetic_atom": 0}, {"order": "spins opposed in half of the U–U pairs at 4.19 Å, half at 4.23 Å and none at 5.49 Å", "energy_meV_per_magnetic_atom": 0.8}, {"order": "spins opposed in half of the U–U pairs at 4.19 Å, none at 4.23 Å and none at 5.49 Å", "energy_meV_per_magnetic_atom": 0.8}, {"order": "spins opposed in none of the U–U pairs at 4.19 Å, all at 4.23 Å and none at 5.49 Å", "energy_meV_per_magnetic_atom": 1.3}, {"order": "spins opposed in none of the U–U pairs at 4.19 Å, half at 4.23 Å and all at 5.49 Å", "energy_meV_per_magnetic_atom": 40}]}, "structure": {"cell": {"a": 8.323, "b": 9.424, "c": 4.189, "beta": 118.75}, "sites": [["U", "4g", 0, 0.2912, 0], ["Cl", "2a", 0, 0, 0], ["F", "4i", 0.3355, 0, 0.8045], ["F", "8j", 0.1671, 0.2828, 0.6715]], "relaxed_in": "r²SCAN+U (U = 1 eV on uranium)", "starting_structure": "a calculated one from the Alexandria database"}, "ground_state": {"method": "r²SCAN+U", "program": "dft", "energy_above_hull_meV_per_atom": 28}, "notes_on_the_results": {"notes": ["By their coarse meshes of k-points, the list's energies can be several meV off.", "The crystal's relaxation began in space group Immm with 9 atoms in the primitive cell, and didn't keep that symmetry.", "The magnetic order is undecided, since the lowest states are too close to rank with confidence. One of them has opposed spins and no net moment, and the values are for another. The pairs that Cl bridges at over 140° are U–Cl–U at 5.49 Å (180°).", "This is the lowest state found from 15 collinear starts. The list's distances and energies, per U, are from rougher runs with fewer k-points, on the structure relaxed from parallel spins. With the full k-points, and relaxed only where that promised a gain, the best other state of short period (spins opposed in none of the pairs at 4.19 Å, all at 4.23 Å and none at 5.49 Å) lies 1.4 meV per U higher. An order that turns over less often, as with two layers up and two down, or unevenly, as with one spin in four, lies closer to parallel spins, at +0.7 meV per U with the full k-points, but isn't counted as the best other state. At least one more order whose period is longer than the shortest in its direction lies closer too, and isn't counted either. The list leaves out further states, from +1.3 up.", "The electrons with a U may settle in several states, and this is the lowest that a search found in this cell. The orbitals with a U have less symmetry than the starting structure, and the atoms were free to follow. An order of f orbitals can distort a crystal far more here than it really does. A run that starts from free atoms' orbitals, with high parallel spins, ends instead in an insulator. That lies 13 meV per atom above the lowest state that a search of the orbitals finds, with both on a starting guess that a learned potential had relaxed and DFT hadn't."]}}